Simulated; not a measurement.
{"formula": "Sc3RhZn", "space_group": "Cmcm", "property": "magnetic moments under pressure", "method": {"name": "r²SCAN, from cells of slightly less and more volume with the shape and atoms relaxed, at 0 K", "program": "dft", "known_error": "In our tests of r²SCAN on three strongly magnetic metals, the net moment's fall with pressure was within 12% of the measured one in two of them, but three times too small in YFe₂, and in 29 crystals whose d ln m/d ln V was 1 or more, another meta-GGA found no magnetic order in half, and typically differed by a factor of two in the rest."}, "notes": ["The remaining notes are on the crystal's structure and ground state.", "r²SCAN can give a metal moments that are too large, or that the real one lacks, and can choose the wrong order."], "caution": "Some of these results are doubtful; see the notes after them.", "values": {"log_moment_slope_with_log_volume": null, "hydrostatic_bulk_modulus_GPa": 85.9}, "structure": {"cell": {"a": 4.613, "b": 17.655, "c": 4.67}, "sites": [["Sc", "4c", 0, 0.0681, 0.25], ["Sc", "4c", 0, 0.25, 0.25], ["Sc", "4c", 0, 0.4333, 0.25], ["Rh", "4c", 0, 0.658, 0.25], ["Zn", "4c", 0, 0.842, 0.25]], "relaxed_in": "r²SCAN", "starting_structure": "a calculated one from the Alexandria database"}, "ground_state": {"method": "r²SCAN", "program": "dft", "energy_above_hull_meV_per_atom": 63, "magnetic_order": "antiferromagnetic"}, "notes_on_the_results": {"notes": ["With 2% less and more volume (steps of 0.02 in ln V), and the shape and atoms relaxed, in the same magnetic order, the pressure changes by +1.81 and −1.63 GPa, which is a bulk modulus of 85.9 GPa. Each 1% of volume changes a by 0.28%, b by 0.49% and c by 0.23%.", "The integral of the spin density's size, which is 0.24 μB per atom, changes by +3.11% when squeezed and by −5.32% when stretched. Those make no single slope, as where the spin state changes. The squeezed side alone gives a d ln m/d ln V of −1.56 and the stretched side −2.66, and neither counts as a result."]}, "run_times": {"this_property": ["r²SCAN relaxation in a fixed cell, 9 runs (20 atoms, 252 k-points, spin-polarised): from 88 s (3 steps) to 4.2 min (4 steps) on 16 vCPUs (Intel Xeon), summing to 24 min."]}}